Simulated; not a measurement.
{"material": "amorphous SiO₂/largely crystalline HfO₂ with an oxide layer of 75% Ba and 25% La", "family": "dipole layers between amorphous silica and largely crystalline hafnia", "design": {"dopant": "Ba", "codopant": "La", "share": 25}, "added_cations_1e14_per_cm2": {"Ba": 5.44, "La": 1.81}, "method": "Learned potentials made this structure. NEP89 quenched the two films, and PET-MAD relaxed them, and then, with every mass set to 25 u, melted the middle of the stack at 5000 K, held it at 3200 K for 4.5 ps, cooled it to 1400 K in 9 ps and then to 100 K, and relaxed it. r²SCAN at 500 eV (PAW, Γ point, dipole correction) then relaxed it for up to 12 steps, towards 0.12 eV/Å. Atoms tagged 0 stayed where the potentials put them, and those tagged 2 moved as one body. The undoped stacks' and crystalline oxides' values were calculated beforehand in the DFT code, with the same PAW files. A threshold shift is the vacuum step of a blank, which is the same stack with a layer of HfO₂, less this stack's.", "check_against_measurements": "This method missed its check: for six elements, differences between mean shifts were 0.32 V off, where 0.25 was allowed and predicting no change gives 0.44. That supports a large change's direction, and not its size. The other quantities are unchecked. No measured shift was compared for Ba.", "limits": "There is no silicon channel, gate metal or fixed charge, and the layer was put at the interface by hand. The potentials have no explicit long-range electrostatics. PET-MAD's energies favour large dipoles more than r²SCAN's do, so it probably exaggerates differences between layers. The slab's free faces can set its gap. The melt's height is fixed by an assumed volume for each oxide, which the added thickness mostly repeats.", "note": "This is one small glass. Its step scatters from glass to glass by 0.6 to 1.2 V, depending on the layer, so only the mean of many is a prediction. A state's shares are as the DFT code divides it among the atoms, and another division would give other shares.", "zero_of_the_shifts": "The blank only adds HfO₂ to HfO₂, which should shift nothing, yet its vacuum step lies 0.26 ± 0.05 V from that of the stack with no layer, for an unknown cause. So the zero of these shifts is unsure by about that much, and those from the blank were mostly more negative than the measured ones.", "threshold_shift_of_all_cells_V": {"mean": -1.266, "standard_error": 0.076, "cells": 128, "mean_from_the_stack_with_no_layer": -1.001}, "r2SCAN": {"vacuum_step_hafnia_less_silica_eV": -0.69, "slab_gap_eV": 4.099, "highest_filled_state_shares": {"O": 0.95, "Si": 0.0, "Hf": 0.03, "Ba": 0.01, "La": 0.01}, "lowest_empty_state_shares": {"O": 0.69, "Si": 0.17, "Hf": 0.03, "Ba": 0.1, "La": 0.01}, "threshold_shift_V": -0.606, "largest_force_left_eV_per_angstrom": 0.111, "dopants": {"Ba": {"effective_coordination_number": 4.96, "oxygen_bond_angstrom": 2.678, "share_of_its_oxygens_on_Si": 0.48, "share_of_its_oxygens_on_Hf": 0.52}, "La": {"effective_coordination_number": 6.52, "oxygen_bond_angstrom": 2.469, "share_of_its_oxygens_on_Si": 0.36, "share_of_its_oxygens_on_Hf": 0.64}}, "Si_O_Si_bridges": 44, "oxygens_on_one_Si": 8, "O_O_bonds": 0}, "structure_from_the_learned_potentials": {"cell_angstrom": [10.5, 10.5, 30.0], "elements": "O O Si O O O O Si O O O Si O O O Si O Si Si O O O O O O O Si O Si Si O O O Si O O Si O Si O Si O O O O Si O O Si O Si O O O O Si O O Si O O Si Si O O Si Si O Si Si O O O O Hf O O O O O O O O O Hf Hf O Hf Hf O O Hf O Hf O O O Hf O Hf Hf O O O O O O Hf Hf O O O Hf Hf O O Hf O Hf O O Hf O O O Hf O O O O Hf Hf O Hf O O O Hf O O O O Hf Hf O O Ba Ba O O La O O O Ba O Ba La Ba O Ba", "tags": "10001001100001100100101100100110101011111001100111110011100001001111001122121112221222121112211211212121222122111212121122221221111222112111212111111111111111111", "positions_angstrom": [[6.51, 9.045, 10.156], [10.329, 9.98, 5.668], [3.38, 1.358, 6.371], [6.757, 5.049, 8.564], [0.52, 9.558, 10.294], [6.169, 8.656, 5.867], [4.841, 9.188, 8.05], [0.358, 9.763, 11.89], [4.061, 7.365, 12.586], [3.032, 5.545, 5.442], [8.821, 7.913, 5.744], [7.364, 7.682, 6.411], [7.902, 3.769, 6.596], [8.765, 7.585, 10.322], [3.126, 1.74, 10.661], [0.332, 0.782, 6.486], [10.494, 8.426, 7.776], [4.15, 2.011, 9.411], [10.331, 9.633, 8.865], [9.469, 2.91, 8.592], [10.478, 5.864, 11.509], [4.723, 3.605, 9.192], [4.76, 6.225, 10.108], [5.277, 0.788, 9.677], [10.488, 4.592, 6.888], [1.016, 7.548, 5.477], [1.401, 5.491, 10.806], [3.54, 8.05, 6.105], [9.413, 3.357, 7.031], [3.824, 7.293, 11.016], [2.108, 4.587, 14.364], [0.295, 0.471, 8.089], [2.196, 4.435, 11.726], [10.304, 8.426, 6.146], [2.278, 6.839, 10.679], [1.853, 0.997, 6.05], [9.416, 7.052, 11.707], [6.32, 5.203, 13.924], [3.055, 1.003, 12.175], [9.068, 1.925, 14.433], [1.816, 3.649, 13.103], [9.912, 2.078, 6.164], [6.963, 6.157, 6.107], [6.509, 4.616, 11.156], [1.008, 4.798, 9.416], [3.625, 4.202, 6.209], [1.872, 6.428, 7.608], [10.334, 8.26, 12.419], [7.832, 8.529, 9.398], [3.974, 8.826, 10.401], [5.64, 4.896, 9.777], [0.245, 3.235, 12.959], [3.558, 1.579, 7.978], [3.666, 2.724, 5.519], [4.396, 0.348, 12.655], [5.095, 9.638, 9.574], [1.808, 10.346, 12.316], [4.324, 0.111, 5.904], [2.386, 6.914, 6.124], [5.187, 4.408, 6.576], [7.48, 7.823, 8.01], [7.21, 5.055, 12.633], [4.714, 9.126, 6.448], [2.556, 3.998, 7.432], [8.154, 6.442, 12.525], [9.405, 3.425, 13.855], [9.334, 0.283, 14.108], [2.632, 2.243, 13.176], [6.7, 4.818, 6.953], [1.29, 4.928, 7.844], [8.249, 3.764, 12.73], [8.727, 9.874, 9.158], [6.427, 5.637, 24.493], [1.176, 8.391, 22.733], [2.961, 3.359, 18.959], [1.168, 5.663, 22.541], [1.214, 4.67, 18.904], [1.521, 2.025, 19.4], [7.945, 10.154, 14.585], [4.68, 8.393, 22.721], [4.679, 0.418, 22.536], [6.427, 0.387, 24.489], [8.453, 4.776, 18.851], [2.924, 5.638, 24.487], [9.929, 9.511, 23.03], [8.175, 1.674, 24.126], [10.479, 10.329, 18.5], [8.175, 6.923, 24.123], [0.892, 0.332, 20.36], [7.6, 10.223, 18.558], [2.708, 3.233, 17.026], [4.676, 1.676, 24.12], [4.675, 3.141, 22.73], [4.716, 0.275, 20.368], [6.415, 4.388, 20.859], [9.926, 8.076, 24.558], [6.446, 6.926, 20.308], [8.166, 0.567, 20.395], [6.424, 8.078, 24.545], [4.807, 5.76, 20.442], [4.676, 6.928, 24.114], [8.202, 2.23, 19.111], [6.424, 2.828, 24.554], [6.378, 1.579, 20.63], [1.172, 3.138, 22.73], [9.924, 5.634, 24.493], [8.182, 8.388, 22.732], [10.372, 8.272, 18.367], [9.922, 4.258, 23.023], [9.923, 2.826, 24.55], [8.356, 7.562, 18.743], [9.988, 4.629, 20.922], [8.451, 6.082, 20.284], [2.923, 4.259, 23.023], [9.797, 9.657, 20.923], [2.93, 8.077, 24.544], [3.633, 7.987, 17.471], [9.93, 0.385, 24.502], [10.017, 3.218, 19.332], [2.992, 4.404, 20.901], [2.924, 2.827, 24.55], [2.929, 9.51, 23.019], [8.182, 0.412, 22.545], [4.678, 5.663, 22.537], [10.397, 7.057, 20.045], [1.175, 1.674, 24.122], [2.931, 0.386, 24.487], [4.4, 1.948, 19.222], [2.825, 10.14, 20.858], [6.453, 9.598, 20.867], [6.277, 3.077, 19.232], [6.426, 4.259, 23.024], [8.173, 3.134, 22.73], [1.173, 6.925, 24.122], [9.916, 1.717, 20.741], [4.68, 9.457, 18.843], [8.174, 5.662, 22.541], [1.468, 5.898, 20.472], [3.545, 9.094, 15.859], [3.171, 6.841, 19.955], [1.172, 0.416, 22.541], [2.957, 6.366, 16.507], [6.433, 9.51, 23.019], [6.541, 8.529, 18.963], [9.65, 0.242, 12.416], [5.698, 7.445, 17.465], [8.406, 2.111, 10.435], [7.904, 5.993, 16.548], [10.308, 7.064, 16.781], [0.14, 10.299, 14.889], [0.938, 4.863, 16.479], [6.528, 2.928, 17.197], [4.749, 4.556, 18.809], [1.834, 8.527, 18.189], [5.578, 9.164, 13.931], [10.149, 2.834, 17.352], [1.782, 0.661, 16.69], [8.246, 1.446, 16.879], [4.594, 4.43, 15.735], [9.498, 4.516, 14.999], [1.995, 7.682, 14.353]]}, "structure_after_r2SCAN": {"cell_angstrom": [10.5, 10.5, 30.0], "elements": "O O Si O O O O Si O O O Si O O O Si O Si Si O O O O O O O Si O Si Si O O O Si O O Si O Si O Si O O O O Si O O Si O Si O O O O Si O O Si O O Si Si O O Si Si O Si Si O O O O Hf O O O O O O O O O Hf Hf O Hf Hf O O Hf O Hf O O O Hf O Hf Hf O O O O O O Hf Hf O O O Hf Hf O O Hf O Hf O O Hf O O O Hf O O O O Hf Hf O Hf O O O Hf O O O O Hf Hf O O Ba Ba O O La O O O Ba O Ba La Ba O Ba", "tags": "10001001100001100100101100100110101011111001100111110011100001001111001122121112221222121112211211212121222122111212121122221221111222112111212111111111111111111", "positions_angstrom": [[6.52, 9.022, 10.151], [10.329, 9.98, 5.668], [3.38, 1.358, 6.371], [6.757, 5.049, 8.564], [0.636, 9.445, 10.211], [6.169, 8.656, 5.867], [4.841, 9.188, 8.05], [0.407, 9.726, 11.783], [4.108, 7.232, 12.495], [3.032, 5.545, 5.442], [8.821, 7.913, 5.744], [7.364, 7.682, 6.411], [7.902, 3.769, 6.596], [8.814, 7.55, 10.269], [3.152, 1.672, 10.614], [0.332, 0.782, 6.486], [10.494, 8.426, 7.776], [4.174, 2.003, 9.396], [10.331, 9.633, 8.865], [9.469, 2.91, 8.592], [10.521, 5.851, 11.55], [4.723, 3.605, 9.192], [4.712, 6.251, 9.953], [5.326, 0.789, 9.64], [10.488, 4.592, 6.888], [1.016, 7.548, 5.477], [1.407, 5.48, 10.773], [3.54, 8.05, 6.105], [9.413, 3.357, 7.031], [3.818, 7.271, 10.938], [2.125, 4.501, 14.182], [0.295, 0.471, 8.089], [2.253, 4.381, 11.59], [10.304, 8.426, 6.146], [2.26, 6.84, 10.641], [1.853, 0.997, 6.05], [9.45, 7.048, 11.674], [6.489, 5.058, 13.867], [3.112, 0.922, 12.115], [8.832, 1.862, 13.955], [1.881, 3.539, 12.935], [9.912, 2.078, 6.164], [6.963, 6.157, 6.107], [6.43, 4.686, 11.126], [0.956, 4.814, 9.394], [3.625, 4.202, 6.209], [1.872, 6.428, 7.608], [10.358, 8.258, 12.369], [7.848, 8.51, 9.402], [3.967, 8.823, 10.379], [5.607, 4.919, 9.738], [0.343, 3.022, 12.75], [3.558, 1.579, 7.978], [3.666, 2.724, 5.519], [4.432, 0.22, 12.575], [5.108, 9.63, 9.576], [1.809, 10.352, 12.271], [4.324, 0.111, 5.904], [2.386, 6.914, 6.124], [5.187, 4.408, 6.576], [7.48, 7.823, 8.01], [7.281, 5.049, 12.51], [4.714, 9.126, 6.448], [2.556, 3.998, 7.432], [8.16, 6.476, 12.471], [9.442, 3.308, 13.519], [9.151, 0.246, 13.672], [2.77, 2.194, 13.1], [6.7, 4.818, 6.953], [1.29, 4.928, 7.844], [8.395, 3.839, 12.365], [8.737, 9.866, 9.176], [6.638, 5.023, 24.028], [1.388, 7.777, 22.267], [3.151, 2.791, 18.552], [1.38, 5.049, 22.076], [1.38, 4.037, 18.572], [1.76, 1.355, 18.898], [7.794, 10.022, 14.086], [4.892, 7.779, 22.256], [4.89, -0.196, 22.07], [6.638, -0.227, 24.023], [8.586, 4.215, 18.37], [3.136, 5.024, 24.022], [10.141, 8.897, 22.565], [8.386, 1.06, 23.66], [10.274, 9.974, 17.985], [8.387, 6.309, 23.658], [1.201, -0.385, 19.837], [7.653, 9.628, 18.073], [2.848, 2.805, 16.63], [4.888, 1.062, 23.654], [4.887, 2.527, 22.265], [4.953, -0.206, 19.98], [6.641, 3.868, 20.389], [10.138, 7.462, 24.092], [6.551, 6.376, 19.905], [8.42, -0.04, 19.898], [6.636, 7.464, 24.079], [4.96, 5.185, 19.988], [4.888, 6.314, 23.649], [8.426, 1.661, 18.7], [6.636, 2.214, 24.089], [6.642, 1.022, 20.188], [1.384, 2.525, 22.264], [10.135, 5.02, 24.028], [8.394, 7.774, 22.267], [10.294, 7.924, 18.103], [10.133, 3.644, 22.558], [10.134, 2.212, 24.085], [8.419, 7.011, 18.374], [10.136, 3.99, 20.471], [8.552, 5.438, 19.856], [3.134, 3.645, 22.558], [10.035, 8.974, 20.369], [3.141, 7.463, 24.079], [3.527, 7.611, 17.422], [10.141, -0.229, 24.036], [10.251, 2.554, 18.944], [3.194, 3.858, 20.443], [3.135, 2.213, 24.084], [3.141, 8.896, 22.554], [8.393, -0.202, 22.08], [4.889, 5.049, 22.072], [10.494, 6.406, 19.586], [1.386, 1.06, 23.656], [3.142, -0.228, 24.021], [4.611, 1.429, 18.826], [3.092, 9.579, 20.485], [6.654, 9.032, 20.422], [6.501, 2.519, 18.772], [6.638, 3.645, 22.559], [8.384, 2.52, 22.265], [1.385, 6.311, 23.656], [10.184, 1.039, 20.295], [4.792, 8.979, 18.487], [8.385, 5.048, 22.076], [1.593, 5.355, 20.048], [3.353, 8.705, 15.778], [3.306, 6.307, 19.47], [1.383, -0.198, 22.076], [2.841, 6.005, 16.468], [6.644, 8.896, 22.554], [6.598, 7.973, 18.574], [9.616, 0.2, 12.05], [5.593, 6.93, 17.13], [8.169, 2.03, 10.289], [7.952, 5.62, 16.172], [10.455, 6.869, 16.447], [-0.117, 10.333, 14.596], [0.965, 4.471, 16.278], [6.696, 2.346, 16.791], [4.931, 4.002, 18.353], [1.791, 8.444, 18.356], [5.452, 8.942, 13.961], [10.361, 2.33, 16.925], [1.764, 0.378, 16.241], [8.48, 0.854, 16.496], [4.663, 4.206, 15.557], [9.6, 4.343, 14.702], [1.895, 7.273, 14.25]]}, "run_times": ["melt and quench of 2 cells with the learned potential PET-MAD, 64 runs (161 atoms): 2,527 to 5,559 s each on 4 vCPUs (AMD EPYC, Intel Xeon).", "r²SCAN relaxation, 128 runs (161 atoms): 138 to 1,475 s each on 16 vCPUs (AMD EPYC, Intel Xeon).", "HSE06 single point, 4 runs (161 atoms): 414 to 770 s each on 16 vCPUs (AMD EPYC, Intel Xeon)."]}